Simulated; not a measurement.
{"material": "Hf0.5Zr0.5O2 with Ge on 6.25% of the cation sites, as a (001) film at -2% biaxial strain", "wanted": "its permittivity, stiffness and piezoelectric constants", "series": ["Hf0.5Zr0.5O2 with 2 X on cation sites, in a cell of 32 formula units, as a (001) film at -2% strain: the element X changes", "Hf0.5Zr0.5O2 with 2 Ge on cation sites, in a cell of 32 formula units, as a (001) film: the strain changes", "Fluorite oxides with 2 Ge on cation sites, in a cell of 32 formula units, as a (001) film at -2% strain: the host changes", "Hf0.5Zr0.5O2 with n Ge on cation sites, in a cell of 32 formula units, as a (001) film at -2% strain: the number n changes"], "method": "Plane-wave PAW DFT in our DFT code, at 0 K, in a neutral periodic cell of 32 formula units, Hf15Zr15Ge2O64, with a smooth cutoff centred at 570 eV (510 in HSE06). Structures were searched with the learned potential PET-MAD, and relaxed on the forces of r²SCAN+rVV10. The cations are in one fixed quasi-random arrangement. The search for the tetragonal phase leans against forms in which Hf and Zr lose their eighth bond, so such a form can lie lower. The film is a bulk cell with no surfaces, whose plane is held at this strain from the same composition's stress-free polar phase (positive is tensile). It can stretch and shear out of that plane. The other phases are clamped to that plane, each in the lowest of the orientations that fit it best. One that wasn't found may last in an orientation that fits less well. Values in r²SCAN, PBEsol and LDA are each relaxed again in that functional, on its own lattice. Gaps are between the last filled and the first empty level on four k-points that include Γ, after a search for lower electronic states, and HSE06's are on the r²SCAN+rVV10 structures. Optical permittivities and Born charges are by perturbation theory, on k-points that our DFT code refines. The ions' harmonic response, the stiffness and the Berry phases are by finite differences on the k-point (¼, ¼, ¼).", "definitions": "Permittivities are relative and at fixed strain, stiffnesses are at fixed field, and piezoelectric constants are the proper ones. All are those of one domain, with no part from moving walls, hopping defects or a change of phase. Axes 1, 2 and 3 are x, y and z, which lie along or near each cell's a, b and c. In the polar phase a is the long axis, and c points along the polarisation as counted from the fluorite structure. The tetragonal phase has a cell like the fluorite's, and its fourfold axis is that of its largest shift, which is usually a. d33f is along the normal of the film, with the plane across it clamped. A mean is a third of the trace. Stiffnesses are the slopes of the stress in the strained state, and C13 is that of σ3. The effective polar frequency is that at which one vibration with all the Born charges' strength would give the ions' part of the permittivity. The shifts are means along axis 3, for a field or a strain along it, and linearity is tested only there. Coordinations are Hoppe's effective ones.", "known_errors": ["Mean errors of r²SCAN+rVV10 against measurements at room temperature, with marks that were set beforehand: monoclinic and polar fluorites' static permittivity, 17% on 4 values (mark 25%); bulk yttria-stabilised zirconia's static permittivity, 21% on 4 values (mark 20%) and 44% on 1 change with doping, which misses; doped tetragonal and cubic films' static permittivity, 41% on 6 values (mark 25%), which misses; yttria-stabilised zirconia's optical permittivity, 9% on 1 value (mark 10%).", "For HfO2 and its alloys alone, the sizes were off by these amounts: static permittivity −31 to +145% (8 values).", "For ZrO2 and its alloys alone, the sizes were off by these amounts: static permittivity −11 to +27% (6 values); optical permittivity +9% (1 value).", "Laboratories differ by up to about half on these permittivities. Stiffnesses, piezoelectric constants, strained films and uncompensated vacancies weren't checked against measurements.", "Against denser k-meshes, in one or two doped cells, the semilocal permittivities, stiffnesses and e33 moved by 0.2% at most, and the shears' e by under 2%, but the one k-point splits tetragonal HfO2's two equal principal values by up to 6%.", "In 16 polar cells VASP, along our DFT code's patterns of shifts, differed on average by 2.9% in the ions' part of ε33, 3.7% in e33 and 0.6% in C33.", "In 3 doped hafnias, the standard deviation between two or three quasi-random arrangements was 0 to 2% in the monoclinic phase's mean static permittivity, 1 to 5% in the polar one's, 18 to 39% in the tetragonal one's and 7 to 43% in e33.", "In 5 doped zirconias, the standard deviation between two or three quasi-random arrangements was 0 to 1% in the monoclinic phase's mean static permittivity, 1 to 10% in the polar one's, 2 to 7% in the tetragonal one's and 3 to 32% in e33."], "phases": {"polar orthorhombic (Pca2₁)": {"mean_static_permittivity": {"r²SCAN+rVV10": 22.0, "r²SCAN": 22.8, "PBEsol": 23.2, "LDA": 22.0}, "static_permittivity_normal_to_the_film": {"r²SCAN+rVV10": 25.1, "r²SCAN": 26.0, "PBEsol": 25.8, "LDA": 24.4}, "static_permittivity_11_22_33": {"r²SCAN+rVV10": [18.3, 22.7, 25.1], "r²SCAN": [18.8, 23.6, 26.0], "PBEsol": [19.4, 24.3, 25.8], "LDA": [18.4, 23.0, 24.4]}, "mean_optical_permittivity": {"r²SCAN+rVV10": 4.87, "r²SCAN": 4.84, "PBEsol": 5.31, "LDA": 5.31}, "e33_C_per_m2": {"r²SCAN+rVV10": -1.16, "r²SCAN": -1.05, "PBEsol": -1.07, "LDA": -1.26}, "e31_C_per_m2": {"r²SCAN+rVV10": -1.55, "r²SCAN": -1.8, "PBEsol": -1.43, "LDA": -1.15}, "e32_C_per_m2": {"r²SCAN+rVV10": -1.95, "r²SCAN": -1.9, "PBEsol": -1.85, "LDA": -1.85}, "e15_C_per_m2": {"r²SCAN+rVV10": -0.19, "r²SCAN": -0.26, "PBEsol": -0.16, "LDA": -0.09}, "e24_C_per_m2": {"r²SCAN+rVV10": 0.83, "r²SCAN": 0.84, "PBEsol": 0.88, "LDA": 0.91}, "d33f_pm_per_V": {"r²SCAN+rVV10": -2.75, "r²SCAN": -2.49, "PBEsol": -2.64, "LDA": -2.98}, "C11_C22_C33_GPa": {"r²SCAN+rVV10": [414, 400, 421], "r²SCAN": [390, 401, 421], "PBEsol": [402, 385, 405], "LDA": [439, 404, 424]}, "C23_C13_C12_GPa": {"r²SCAN+rVV10": [150, 125, 179], "r²SCAN": [149, 116, 168], "PBEsol": [146, 125, 176], "LDA": [155, 142, 197]}, "C44_C55_C66_GPa": {"r²SCAN+rVV10": [92, 92, 139], "r²SCAN": [90, 84, 133], "PBEsol": [85, 86, 132], "LDA": [89, 95, 142]}, "gap_eV": {"r²SCAN+rVV10": 4.32, "r²SCAN": 4.34, "PBEsol": 3.66, "LDA": 3.68, "HSE06": 5.48}, "lattice_constants_A": {"r²SCAN+rVV10": [5.172, 4.917, 5.114], "r²SCAN": [5.196, 4.928, 5.126], "PBEsol": [5.162, 4.914, 5.11], "LDA": [5.11, 4.877, 5.072]}, "what_explains_them_in_r²SCAN+rVV10": {"angles_deg": [90.7, 90.0, 90.0], "volume_per_cation_site_A3": 32.52, "density_g_per_cm3": 8.323, "by_element": {"Ge": {"coordination": 5.7, "bond_A": 1.921, "bader_charge_e": 2.53, "mean_born_charge_e": 4.44, "shift_against_O_pm_per_MV_per_cm": 0.44, "shift_against_O_pm_per_percent_of_strain": -0.7}, "Hf": {"coordination": 6.7, "bond_A": 2.111, "bader_charge_e": 2.72, "mean_born_charge_e": 5.24, "shift_against_O_pm_per_MV_per_cm": 0.82, "shift_against_O_pm_per_percent_of_strain": -0.87}, "Zr": {"coordination": 6.7, "bond_A": 2.127, "bader_charge_e": 2.69, "mean_born_charge_e": 5.32, "shift_against_O_pm_per_MV_per_cm": 0.86, "shift_against_O_pm_per_percent_of_strain": -0.99}, "O": {"coordination": 3.3, "bond_A": 2.1, "bader_charge_e": -1.35, "mean_born_charge_e": -2.61}}, "mean_stress_in_the_plane_GPa": -9.1, "anions'_mean_polar_shift_A": 0.265, "effective_polar_frequency_per_cm": 319, "ions'_part_of_the_permittivity_33": {"linear": 20.2, "between fields of ±1 MV/cm": 20.3}, "with_the_ions_clamped": {"e33_C_per_m2": 0.64, "C33_GPa": 463}, "ions'_part_of_e33_C_per_m2": {"linear": -1.8, "between strains of ±0.5%": -1.8}}}, "tetragonal (P4₂/nmc)": {"orientation": "It has its fourfold axis in the film's plane.", "mean_static_permittivity": {"r²SCAN+rVV10": 38.6, "r²SCAN": 48.1, "PBEsol": 39.9, "LDA": 33.6}, "static_permittivity_normal_to_the_film": {"r²SCAN+rVV10": 52.5, "r²SCAN": 66.9, "PBEsol": 53.6, "LDA": 40.9}, "static_permittivity's_principal_values": {"r²SCAN+rVV10": [18.8, 43.7, 53.3], "r²SCAN": [18.4, 58.3, 67.4], "PBEsol": [20.3, 44.9, 54.5], "LDA": [21.1, 38.0, 41.7]}, "mean_optical_permittivity": {"r²SCAN+rVV10": 4.89, "r²SCAN": 4.86, "PBEsol": 5.34, "LDA": 5.35}, "gap_eV": {"r²SCAN+rVV10": 4.73, "r²SCAN": 4.77, "PBEsol": 4.15, "LDA": 4.09, "HSE06": 5.89}, "lattice_constants_A": {"r²SCAN+rVV10": [5.172, 4.917, 5.105], "r²SCAN": [5.196, 4.928, 5.117], "PBEsol": [5.162, 4.914, 5.099], "LDA": [5.11, 4.877, 5.058]}, "share_of_Hf_and_Zr_with_eight_bonds_of_those_that_vacancies_allow": {"r²SCAN+rVV10": 1.0, "r²SCAN": 1.0, "PBEsol": 1.0, "LDA": 1.0}, "what_explains_them_in_r²SCAN+rVV10": {"angles_deg": [90.1, 89.7, 90.0], "volume_per_cation_site_A3": 32.46, "density_g_per_cm3": 8.336, "by_element": {"Ge": {"coordination": 4.0, "bond_A": 1.793, "bader_charge_e": 2.5, "mean_born_charge_e": 3.92, "shift_against_O_pm_per_MV_per_cm": 0.51}, "Hf": {"coordination": 6.6, "bond_A": 2.123, "bader_charge_e": 2.74, "mean_born_charge_e": 5.32, "shift_against_O_pm_per_MV_per_cm": 2.07}, "Zr": {"coordination": 6.7, "bond_A": 2.133, "bader_charge_e": 2.7, "mean_born_charge_e": 5.39, "shift_against_O_pm_per_MV_per_cm": 1.78}, "O": {"coordination": 3.1, "bond_A": 2.09, "bader_charge_e": -1.35, "mean_born_charge_e": -2.63}}, "mean_stress_in_the_plane_GPa": -7.5, "anions'_mean_tetragonal_shift_along_a_b_c_A": [0.27, 0.0, 0.09], "effective_polar_frequency_per_cm": 228, "ions'_part_of_the_permittivity_33": {"linear": 47.5, "between fields of ±1 MV/cm": 47.5}}}, "monoclinic (P2₁/c)": {"orientation": "It has its long axis (when stress-free) along the film's normal and its twofold axis in the film's plane.", "mean_static_permittivity": {"r²SCAN+rVV10": 18.0, "r²SCAN": 18.5, "PBEsol": 18.9, "LDA": 17.9}, "static_permittivity_normal_to_the_film": {"r²SCAN+rVV10": 15.4, "r²SCAN": 15.7, "PBEsol": 16.0, "LDA": 15.2}, "static_permittivity's_principal_values": {"r²SCAN+rVV10": [15.1, 19.2, 19.8], "r²SCAN": [15.5, 19.8, 20.2], "PBEsol": [15.8, 20.0, 20.8], "LDA": [15.0, 18.9, 19.9]}, "mean_optical_permittivity": {"r²SCAN+rVV10": 4.74, "r²SCAN": 4.71, "PBEsol": 5.15, "LDA": 5.16}, "gap_eV": {"r²SCAN+rVV10": 4.04, "r²SCAN": 4.06, "PBEsol": 3.43, "LDA": 3.42, "HSE06": 5.15}, "lattice_constants_A": {"r²SCAN+rVV10": [5.172, 4.917, 5.342], "r²SCAN": [5.196, 4.928, 5.366], "PBEsol": [5.162, 4.914, 5.349], "LDA": [5.11, 4.877, 5.3]}, "what_explains_them_in_r²SCAN+rVV10": {"angles_deg": [97.5, 90.0, 90.0], "volume_per_cation_site_A3": 33.67, "density_g_per_cm3": 8.036, "by_element": {"Ge": {"coordination": 5.7, "bond_A": 1.92, "bader_charge_e": 2.53, "mean_born_charge_e": 4.46, "shift_against_O_pm_per_MV_per_cm": 0.5}, "Hf": {"coordination": 6.6, "bond_A": 2.111, "bader_charge_e": 2.71, "mean_born_charge_e": 5.16, "shift_against_O_pm_per_MV_per_cm": 0.4}, "Zr": {"coordination": 6.5, "bond_A": 2.118, "bader_charge_e": 2.68, "mean_born_charge_e": 5.26, "shift_against_O_pm_per_MV_per_cm": 0.44}, "O": {"coordination": 3.3, "bond_A": 2.099, "bader_charge_e": -1.34, "mean_born_charge_e": -2.58}}, "mean_stress_in_the_plane_GPa": -6.5, "effective_polar_frequency_per_cm": 358, "ions'_part_of_the_permittivity_33": {"linear": 10.8, "between fields of ±1 MV/cm": 10.8}}}}, "changes": {"from": "Hf0.5Zr0.5O2 with Ge on 6.25% of the cation sites, as a (001) film at 0% biaxial strain", "the polar phase's static permittivity normal to the film": {"r²SCAN+rVV10": -1.6, "r²SCAN": -2.2, "PBEsol": -1.6, "LDA": -0.9, "methods_agree_on_the_sign": "yes"}, "the polar phase's e33, in C/m²": {"r²SCAN+rVV10": 0.61, "r²SCAN": 0.71, "PBEsol": 0.59, "LDA": 0.5, "methods_agree_on_the_sign": "yes"}, "the polar phase's d33 with its plane clamped, in pm/V": {"r²SCAN+rVV10": 1.8, "r²SCAN": 2.09, "PBEsol": 1.79, "LDA": 1.52, "methods_agree_on_the_sign": "yes"}, "the tetragonal phase's static permittivity normal to the film, with its fourfold axis in the film's plane": {"LDA": -0.2, "methods_agree_on_the_sign": "no", "note": "In at least one method the other case's tetragonal cell is far from its pure phase."}, "the monoclinic phase's static permittivity normal to the film, with its long axis (when stress-free) along the film's normal and its twofold axis in the film's plane": {"r²SCAN+rVV10": -0.6, "r²SCAN": -0.8, "PBEsol": -0.7, "LDA": -0.5, "methods_agree_on_the_sign": "yes"}}, "r²SCAN+rVV10_structure_of_the_polar_phase": {"cell_A": [[10.344, 0.0, 0.0], [0.0, 9.835, 0.0], [0.001, -0.121, 10.228]], "fractional_positions": {"Ge": "0.9669 0.0017 0.9864; 0.7818 0.5029 0.7313", "Hf": "0.9830 0.9895 0.5014; 0.0202 0.7628 0.2482; 0.9897 0.4944 0.4965; 0.0116 0.2603 0.7460; 0.7343 0.7612 0.4973; 0.7367 0.2642 0.5069; 0.5149 0.7497 0.7473; 0.5194 0.7557 0.2500; 0.4786 0.4868 0.0061; 0.4831 0.4920 0.5032; 0.5133 0.2621 0.7544; 0.2713 0.9875 0.2533; 0.2343 0.7599 0.0051; 0.2337 0.7614 0.5038; 0.2302 0.2488 0.9985", "Zr": "0.0138 0.7647 0.7550; 0.9802 0.4892 0.9981; 0.0160 0.2523 0.2482; 0.7615 0.9911 0.7498; 0.7692 0.9932 0.2448; 0.7372 0.7510 0.9952; 0.7690 0.4884 0.2552; 0.7298 0.2637 0.9972; 0.4886 0.9876 0.0009; 0.4857 0.9913 0.5030; 0.5185 0.2593 0.2557; 0.2657 0.9903 0.7572; 0.2620 0.4921 0.7528; 0.2643 0.4882 0.2512; 0.2356 0.2569 0.5006", "O": "0.8649 0.8610 0.8744; 0.8807 0.8538 0.6225; 0.8687 0.8520 0.3701; 0.9033 0.8681 0.1142; 0.9283 0.5900 0.8109; 0.8159 0.5899 0.5696; 0.9374 0.5893 0.3208; 0.8179 0.5911 0.0770; 0.8474 0.3696 0.8623; 0.8852 0.3647 0.6244; 0.8713 0.3509 0.3764; 0.8822 0.3497 0.1203; 0.9318 0.0950 0.8282; 0.8190 0.0943 0.5759; 0.9367 0.0860 0.3231; 0.8174 0.0855 0.0581; 0.6151 0.8821 0.8708; 0.6319 0.8963 0.6232; 0.6199 0.8968 0.3731; 0.6421 0.8868 0.1226; 0.6874 0.6400 0.8101; 0.5667 0.6634 0.5653; 0.6859 0.6597 0.3206; 0.5669 0.6571 0.0679; 0.5979 0.3798 0.8912; 0.6451 0.4042 0.6459; 0.6212 0.3971 0.3867; 0.6308 0.3975 0.1330; 0.6776 0.1554 0.8218; 0.5677 0.1685 0.5702; 0.6903 0.1628 0.3238; 0.5723 0.1530 0.0810; 0.3643 0.8512 0.8771; 0.3824 0.8524 0.6287; 0.3706 0.8501 0.3774; 0.3929 0.8536 0.1264; 0.4314 0.5870 0.8239; 0.3175 0.5913 0.5727; 0.4368 0.5854 0.3200; 0.3125 0.5883 0.0743; 0.3555 0.3535 0.8769; 0.3852 0.3565 0.6275; 0.3690 0.3546 0.3786; 0.3812 0.3471 0.1266; 0.4332 0.0901 0.8241; 0.3163 0.0875 0.5730; 0.4375 0.0885 0.3243; 0.3173 0.0842 0.0699; 0.1040 0.9046 0.8968; 0.1298 0.8992 0.6332; 0.1204 0.8977 0.3829; 0.1511 0.8775 0.1422; 0.1794 0.6662 0.8230; 0.0674 0.6634 0.5725; 0.1836 0.6579 0.3273; 0.0659 0.6543 0.0709; 0.1081 0.3930 0.8722; 0.1331 0.3966 0.6229; 0.1182 0.3930 0.3734; 0.1310 0.3841 0.1213; 0.1807 0.1628 0.8146; 0.0640 0.1619 0.5688; 0.1864 0.1597 0.3172; 0.0624 0.1369 0.0644"}}, "run_times": ["one phase's search with PET-MAD, and its r²SCAN+rVV10 relaxations in our DFT code, 3 runs (96 atoms): 207 to 269 s each on 4 vCPUs (AMD EPYC).", "one phase's search with PET-MAD, and its r²SCAN+rVV10 relaxations in our DFT code, 3 runs (96 atoms): 261 to 328 s each on 8 vCPUs (AMD EPYC).", "one phase's r²SCAN+rVV10 relaxations in our DFT code as a clamped film, with starts and steps from PET-MAD, 3 runs (96 atoms): 259 to 1,227 s each on 8 vCPUs (Intel Xeon).", "r²SCAN+rVV10 relaxations and responses to fields and strains, for 3 phases, in our DFT code (96 atoms): 2,298 s on 16 vCPUs (AMD EPYC).", "the phases relaxed again in r²SCAN, in our DFT code, with steps from PET-MAD (96 atoms): 497 s on 8 vCPUs (Intel Xeon).", "r²SCAN relaxations and responses to fields and strains, for 3 phases, in our DFT code (96 atoms): 2,201 s on 16 vCPUs (Intel Xeon 6975P-C).", "the phases relaxed again in PBEsol, in our DFT code, with steps from PET-MAD (96 atoms): 346 s on 8 vCPUs (Intel Xeon).", "PBEsol relaxations and responses to fields and strains, for 3 phases, in our DFT code (96 atoms): 1,440 s on 16 vCPUs (AMD EPYC).", "the phases relaxed again in LDA, in our DFT code, with steps from PET-MAD (96 atoms): 125 s on 8 vCPUs (AMD EPYC).", "LDA relaxations and responses to fields and strains, for 3 phases, in our DFT code (96 atoms): 2,701 s on 16 vCPUs (Intel Xeon).", "HSE06 single points in our DFT code, with a search for lower electronic states (96 atoms): 40 s on one H100."]}